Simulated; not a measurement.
{"formula": "Li4PtRuO6", "space_group": "C2", "property": "band gap", "method": {"name": "HSE06, without phonons or spin–orbit coupling", "program": "dft", "known_error": "In our one test on a magnet of a 4d or 5d metal HSE06's gap was about 2 eV wider than the measured one, and in 44 magnetic insulators of 3d metals it missed by 0.7 eV on average."}, "notes": ["Whether the gap is direct is judged in the zone of the magnetic cell, which is twice as large as the crystal's primitive cell and folds its bands.", "Spin–orbit coupling, which is left out, may change this gap.", "The remaining notes are on the crystal's structure and ground state.", "The magnetic orders were compared without spin–orbit coupling, which is strong on Ru, and can change which is lowest.", "r²SCAN can choose the wrong magnetic order, or give one to a crystal that really has none."], "caution": "Some of these results are doubtful; see the notes after them.", "structure": {"cell": {"a": 5.178, "b": 8.81, "c": 5.112, "beta": 110.05}, "sites": [["Li", "2a", 0, 0, 0], ["Li", "2a", 0, 0.3188, 0], ["Li", "2a", 0, 0.6594, 0], ["Li", "2b", 0, 0.1573, 0.5], ["Pt", "2b", 0, 0.8242, 0.5], ["Ru", "2b", 0, 0.4924, 0.5], ["O", "4c", 0.2363, 0.6566, 0.7418], ["O", "4c", 0.2495, 0.4868, 0.2675], ["O", "4c", 0.2497, 0.8347, 0.2688]], "relaxed_in": "r²SCAN", "starting_structure": "a calculated one from the Open Quantum Materials Database"}, "values": {"band_gap_eV": 1.92, "gap_type": "indirect", "least_direct_gap_eV": 2.01, "band_gap_with_spin_orbit_eV": null}, "ground_state": {"method": "r²SCAN", "program": "dft", "energy_above_hull_meV_per_atom": 42, "band_gap_eV": 0.43, "band_gap_with_spin_orbit_eV": 0.42, "magnetic_order": "antiferromagnetic", "kind_of_order_is_decided_in_this_method": false}, "notes_on_the_results": {"notes": ["HSE06 can hold up moments and open a false gap in a compound of a 4d or 5d metal that is really a metal, as many ruthenates and molybdates are.", "HSE06 with spin–orbit coupling isn't set up here for magnets. The change that the coupling makes in r²SCAN would leave a gap of 1.91 eV, but what it does to this partly filled shell there needn't hold in HSE06.", "The remaining notes are on the crystal's structure and ground state.", "The magnetic order is undecided, since the lowest states are too close to rank with confidence.", "The gap depends on the order: in r²SCAN and on the same k-points, another state, with a net moment of 2.0 μB per formula unit, has a gap that is 0.11 eV narrower."]}, "run_times": {"this_property": ["HSE06 single point with band energies (24 atoms, 32 k-points, bands at 4 k-points, spin-polarised): 68 s on 16 vCPUs (Intel Xeon)."]}}